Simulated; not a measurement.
{"formula": "La2AgZn7", "space_group": "P-4m2", "property": "Bader charges", "method": {"name": "r²SCAN, with Bader's analysis of the density", "program": "our DFT code", "known_error": "In our tests on over 100 crystals, our DFT code's and VASP's mean charges of an element differed by 0.01 e in the median, and by about 0.3 e at most, in perchlorates, where our DFT code's match a calculation with all the electrons."}, "notes": ["Sites are numbered by element in the order of the structure's list, and are given only where an element's atoms differ by 0.05 e or more.", "A Bader charge is not an oxidation state: in a salt it's usually smaller, and in an alloy it also counts how the atoms share the space.", "Our own script averages the atoms' charges, and gives any maximum of the density on a bond between two like atoms of a non-metal or metalloid to those atoms.", "Electrons between the atoms, as in an electride, count as an atom's unless the density has a maximum there."], "values": {"mean_charges_e": {"La": 1.51, "Ag": -0.6, "Zn": -0.35}, "charges_of_unlike_sites_e": {"Zn1": -0.27, "Zn2": -0.32, "Zn3": -0.33, "Zn4": -0.46, "Zn5": -0.29}, "mean_basin_volumes_Å3": {"La": 23.3, "Ag": 22.0, "Zn": 18.4}}, "structure": {"cell": {"a": 4.417, "c": 10.118}, "sites": [["La", "2g", 0, 0.5, 0.2556], ["Ag", "1a", 0, 0, 0], ["Zn", "1b", 0.5, 0.5, 0], ["Zn", "1c", 0.5, 0.5, 0.5], ["Zn", "1d", 0, 0, 0.5], ["Zn", "2g", 0, 0.5, 0.6257], ["Zn", "2g", 0, 0.5, 0.8675]], "relaxed_in": "r²SCAN", "starting_structure": "a calculated one from the Alexandria database"}, "ground_state": {"method": "r²SCAN", "program": "our DFT code", "energy_above_hull_meV_per_atom": 24, "magnetic_order": "none"}, "run_times": {"this_property": ["Our DFT code, r²SCAN single point with Bader charges (10 atoms, 432 k-points): 32 s on 4 vCPUs (AMD EPYC)."]}}